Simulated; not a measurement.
{"formula": "CuPuSnS3", "space_group": "P2_1/m", "property": "relaxed structure and formation energy", "method": {"name": "r²SCAN", "program": "dft", "known_error": "On compounds of Pa to Cm in our tests, with or without rVV10, it missed over 50 measured formation enthalpies by 0.07 to 0.08 eV per atom and 147 volumes by 2.2% on average. Its competing phases and elements may have used any of our builds."}, "notes": ["A learned potential took the relaxation's first steps, and DFT finished it. No distortion of lower symmetry was looked for, except any that an order of spins or orbitals brings, so the crystal may be unstable against one.", "The values with spin–orbit coupling rest on a further run, with no atom moved and the spins started along c. All the others leave it out. With Pa to Cm we haven't tested the coupling's effect on the formation energy against measurement, and it can differ much between functionals and between programs.", "In our tests the cohesive energies of 22 transition metals missed by 0.4 eV per atom on average, and a compound carries its elements' errors in proportion.", "In our tests the cohesive energies of Th to Cm missed by up to 1 eV per atom.", "The density takes Pu's mass number as 244.", "A label such as S1 counts that element's sites, in the structure's order.", "Our list of phases has no other structure of this formula, so none was compared.", "A partly filled 5f shell has several states in r²SCAN, and a calculation can end in one that is up to 0.1 eV per atom above the lowest, with another gap and another ranking of the magnetic orders. An order of the 5f electrons can distort a crystal far more here than it really does: in our tests it strained a cubic one by 3.5%.", "The moments on plutonium are the spins alone, without the orbital moment, which opposes the spin and is usually as large or larger. The real moments on plutonium, and their order, may be quite different, or they may vanish. With five 5f electrons plutonium's real moment is about 1 μB at most, and with six it is zero, so a larger spin here doesn't mean a larger real moment.", "Plutonium has no stable isotope, so this crystal is radioactive.", "With spin–orbit coupling a gap in r²SCAN is usually too narrow, so it needn't be nearer the real one than the gap without.", "r²SCAN can choose the wrong magnetic order, or give one to a crystal that really has none."], "caution": "Some of these results are doubtful; see the notes after them.", "values": {"formation_energy_eV_per_atom": -1.095, "energy_above_hull_meV_per_atom": 48, "cohesive_energy_eV_per_atom": 4.3, "band_gap_eV": 0.55, "gap_is_direct": false, "least_direct_gap_eV": 0.71, "density_g_per_cm3": 6.28, "volume_Å3_per_atom": 23.03, "magnetic_order": "ferromagnetic", "kind_of_order_is_decided_in_this_method": false, "net_moment_μB_per_formula_unit": 5.0, "formation_energy_with_spin_orbit_eV_per_atom": -1.077, "band_gap_with_spin_orbit_eV": 0.4, "dimensions_of_bonding": 3, "is_polar": false, "nearest_neighbours_Å": {"Cu–S": 2.33, "Sn–S": 2.67, "Pu–S": 2.79}, "neighbours": {"Cu": "4 S (2 at 2.33, 1 at 2.36 and 1 at 2.44 Å) [CuS₄ tetrahedron, angles 105 to 117°]", "Pu": "6 S (2 at 2.79, 2 at 2.80 and 2 at 2.81 Å) [PuS₆ octahedron, angles 86 to 94°]", "Sn": "3 S (2 at 2.67 and 1 at 2.72 Å) [SnS₃ trigonal pyramid]", "S1": "2 Cu at 2.36 and 2.44 Å (117° apart), 1 Sn at 2.72 Å and 2 Pu at 2.81 Å", "S2": "1 Cu at 2.33 Å, 1 Sn at 2.67 Å and 2 Pu at 2.79 and 2.80 Å"}, "shortest_distances_of_other_pairs_Å": {"Cu–Sn": 3.12, "Cu–Pu": 3.34}, "lowest_mixture_of_other_formulas": [{"formula": "CuPuS2", "space_group": "P2_1/c", "share_of_atoms": 0.667, "formation_energy_eV_per_atom": -1.471, "structure_is_by_analogy": true}, {"formula": "SnS", "space_group": "Pnma", "share_of_atoms": 0.333, "formation_energy_eV_per_atom": -0.488, "structure_is_from": "the Materials Project"}], "energy_above_that_mixture_meV_per_atom": 48}, "structure": {"cell": {"a": 4.087, "b": 10.574, "c": 6.688, "beta": 107.07}, "sites": [["Cu", "2e", 0.4703, 0.25, 0.9514], ["Pu", "2a", 0, 0, 0], ["Sn", "2e", 0.5942, 0.25, 0.5132], ["S", "2e", 0.0757, 0.25, 0.1482], ["S", "4f", 0.3707, 0.0755, 0.7292]], "relaxed_in": "r²SCAN", "before_relaxation": {"source": "a calculated one from the Alexandria database", "left_out_as_compressed": true, "compared_with": "the relaxed cell, which is over 3% larger"}}, "notes_on_the_results": {"notes": ["The hull is built from a list of measured and predicted phases of these elements, in the same method. Most of those were relaxed by a learned potential and then loosely by DFT, which in a few left the potential's cell as it was. Where a further search of such a phase's structure and magnetic order ended lower and lowers the hull, that result counts.", "The crystal's relaxation began in space group Cmcm with 12 atoms in the primitive cell, and didn't keep that symmetry.", "Through its 4 S, Cu shares edges with 4 Pu and 1 Sn, and corners with 2 Cu (Cu–S–Cu 117°) and 2 Sn. Through its 6 S, Pu shares edges with 4 Cu and 2 Pu, and corners with 2 Pu (Pu–S–Pu 141°) and 6 Sn. Through its 3 S, Sn shares an edge with 1 Cu, and corners with 2 Cu and 6 Pu.", "The formation energy is relative to fcc Cu, distorted δ-Pu (not its usual form, antiferromagnetic in r²SCAN, unlike the real metal), grey Sn and orthorhombic S₈.", "The magnetic order is undecided, since an order that lay near or below parallel spins in rougher runs has no final run on this structure.", "The band gap is indirect, from Γ to the zone-boundary point k = (0.5, 0, 0). Both edges of the gap belong to the majority spin. The least direct gap within one spin lies at the zone-boundary point k = (0.5, 0, 0). r²SCAN puts the filled 5f levels of plutonium too high and the empty ones too low, so the real gap may be much wider than r²SCAN's. Here k is in the reciprocal axes of the conventional cell.", "Spin–orbit coupling changes the gap by at most a third, and on average narrows the direct gaps by under a third of the least one, so the bands are taken not to be inverted by it."]}, "run_times": {"relaxation_and_ground_state": ["The learned potential PET-OMat, first guess at the structure, which DFT may not use (12 atoms): 10 s on 4 vCPUs (Intel Xeon).", "r²SCAN single point, 5 runs (12 atoms, spin-polarised): from 86 s to 6.4 min (both of those: 81 k-points, light settings) on 4 vCPUs (Intel Xeon), summing to 18 min.", "r²SCAN single point, 14 runs (spin-polarised): from 43 s (24 atoms, 40 k-points, light settings) to 9.4 min (24 atoms, 96 k-points) on 16 vCPUs, summing to 44 min.", "r²SCAN relaxation, 4 runs (spin-polarised): from 87 s (12 atoms, 180 k-points, 2 steps) to 14 min (24 atoms, 40 k-points, 16 steps) on 16 vCPUs (Intel Xeon), summing to 21 min.", "r²SCAN single point with band energies, 4 runs (12 atoms, spin-polarised): from 34 s (48 k-points, bands at 19 k-points) to 2.4 min (162 k-points, bands at 164 k-points) on 16 vCPUs (Intel Xeon), summing to 6.6 min.", "r²SCAN+SOC single point with band energies, 2 runs (12 atoms, 48 k-points): 4.8 min (bands at 19 k-points) and 16 min (with a search for the band edges over many further k-points) on 16 vCPUs (Intel Xeon).", "Together these used 26 vCPU-hours."]}}